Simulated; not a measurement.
{"conductor": "NiSi (MnP type)", "space_group": "Pnma", "boundary": "(102) twin boundary", "disorientation_deg": 57, "series": ["The resistance of grain boundaries in NiSi (MnP type): twins by 180° about the boundary's normal", "The resistance of the (102) twin boundary in MnP type conductors"], "method": "Landauer transmission at zero bias between two semi-infinite perfect crystals, from plane-wave PAW DFT in our DFT code, in r²SCAN, PBEsol and LAK (the meta-GGA of Lebeda, Aschebrock and Kümmel), all on one structure. The junction's potential comes from a slab of 160 atoms, with about 15 Å or more of each crystal, k-points that span 38 Å or more, a Gaussian smearing of 0.1 eV and no search for lower electronic states. The program then solved that slab again with Fermi–Dirac occupations at 300 K, on k-points that it chose for an error of 1% in the resistance (90 inequivalent ones in r²SCAN, where the table of runs counts the first run's). Each crystal's potential comes from a bulk run of its own. The plane waves fade out smoothly around 480 eV in r²SCAN, 360 eV in PBEsol and 570 eV in LAK. The conductance per area, G, is averaged over the electrons' energies at 300 K, with the atoms at rest, and is summed over 583 inequivalent k-points in r²SCAN, which the program refined. With G₁ and G₂ the perfect crystals' ballistic conductances, the specific resistance is 1/G − (1/G₁ + 1/G₂)/2, a formula that takes the arriving electrons' directions to be randomised. 1 fΩ m² is 10⁻¹⁵ Ω m².", "structure_found_by": "The clean boundary is flat, ordered and at 0 K. 1,209 trials on interatomic potentials, ranked by the learned potential PET-MAD, proposed its forms, at the crystal's own composition. r²SCAN relaxed the best in a periodic bicrystal, whose boundaries are about 12 Å apart, and this is the lowest that ended soundly, or the simplest that ties with it. It was then set between two perfect crystals at r²SCAN's lattice, which were held at the offset of that bicrystal's grains, and r²SCAN relaxed the 18 Å between them again, in a slab with about 7 Å or more of each.", "tests": "On 15 ordered grain boundaries in 11 conductors, 25 Å of each crystal in the slab changed the resistance by at most 0.5%. Relaxing a region about 10 Å thicker around each of those boundaries changed its resistance by at most 2%. As a second code, SIESTA with TBtrans repeated 200 of our smaller ordered boundaries in PBEsol, on the same structures and by the same formula. Of those, 95 had a guest, and 183 were drawn at random. It gave no result on 2 more. Our DFT code's whole resistance differed from SIESTA's by a median 1.3%, and by at most 20%.", "lab_check": "We found no usable measurement of the resistance of a boundary or fault in such a compound. On elemental metals' clean boundaries this method missed its lab check, as in earlier studies, since real polycrystals resisted up to several times as much.", "results": {"r²SCAN": {"specific_resistance_fOhm_m2": 1.12, "conductance_per_fOhm_m2": 0.3533, "perfect_crystal's_ballistic_conductance_per_fOhm_m2": 0.584, "percent_of_channels_reflected": 39.5, "program's_estimate_of_the_k_sum's_error_in_the_conductance_percent": 0.5}, "PBEsol": {"specific_resistance_fOhm_m2": 1.14, "conductance_per_fOhm_m2": 0.3529, "perfect_crystal's_ballistic_conductance_per_fOhm_m2": 0.591, "percent_of_channels_reflected": 40.3, "program's_estimate_of_the_k_sum's_error_in_the_conductance_percent": 0.6}, "LAK": {"specific_resistance_fOhm_m2": 1.09, "conductance_per_fOhm_m2": 0.3558, "perfect_crystal's_ballistic_conductance_per_fOhm_m2": 0.581, "percent_of_channels_reflected": 38.8, "program's_estimate_of_the_k_sum's_error_in_the_conductance_percent": 0.5}}, "range_across_methods_as_percent_of_their_mean": 4.7, "resistivity_that_one_such_boundary_across_a_line_every_10_nm_would_add_uOhm_cm": {"r²SCAN": 11.2, "PBEsol": 11.4, "LAK": 10.9}, "copper_calculated_likewise": {"boundary": "Σ5 (210)[001] symmetric tilt boundary", "specific_resistance_fOhm_m2": {"r²SCAN": 0.142, "PBEsol": 0.14, "LAK": 0.146}, "this_boundary's_over_that": {"r²SCAN": 7.9, "PBEsol": 8.1, "LAK": 7.5}}, "the_boundary": {"about": "In r²SCAN, for the clean boundary in the periodic bicrystal. A bond joins unlike atoms within 2.94 Å. An atom is disturbed if its neighbours lie, as a root mean square, over a tenth of the shortest bond from their places in either grain.", "lattice_constants_A": [5.111, 3.345, 5.569], "energy_J_m2": 0.639, "excess_volume_A3_per_A2": 0.07, "repeat's_area_A2": 38.9, "the_boundary's_plane_is": "a glide plane", "disturbed_atoms_per_nm2": 36.0, "net_bonds_missing_per_nm2": 0.0, "shortest_distances_A": {"bicrystal": {"Ni–Ni": 2.59, "Ni–Si": 2.23, "Si–Si": 2.34}, "bulk": {"Ni–Ni": 2.64, "Ni–Si": 2.26, "Si–Si": 2.65}}}, "its_electrons": {"method": "r²SCAN", "percent_reflected_at_0.15_eV_below_the_Fermi_level_at_it_and_0.15_eV_above": [39, 40, 40], "least_and_most_Bader_charge_e": {"between_the_crystals": {"Si": [0.39, 0.56], "Ni": [-0.58, -0.43]}, "in_the_lower_crystal": {"Ni": -0.53, "Si": 0.53}}}, "structure": {"repeat_in_the_plane_A": [[3.3447, 0.0, 0.0], [0.0, 11.6406, 0.0]], "lower_crystal": {"fills_the_heights_below_A": 3.06, "vectors_A": [[3.3447, 0.0, 0.0], [0.0, 11.6406, 0.0], [0.0, -4.4882, 2.4451]], "atoms_A": [["Ni", 0.0, 5.623, 5.867], ["Ni", 1.672, 2.116, 4.607], ["Ni", 1.672, 0.197, 6.427], ["Ni", 0.0, 3.705, 7.687], ["Si", 0.0, 3.242, 3.324], ["Si", 1.672, 3.935, 6.117], ["Si", 1.672, 2.579, 8.97], ["Si", 0.0, 1.886, 6.176]]}, "atoms_between_A": [["Si", 0.0, 3.242, 3.321], ["Ni", 0.0, 10.11, 3.425], ["Si", 1.672, 8.423, 3.673], ["Si", 0.0, 6.373, 3.724], ["Ni", 1.672, 4.682, 3.982], ["Si", 1.672, 11.552, 4.085], ["Ni", 1.672, 2.111, 4.605], ["Ni", 0.0, 8.191, 5.247], ["Si", 0.0, 10.389, 5.778], ["Ni", 0.0, 5.625, 5.859], ["Si", 1.672, 3.929, 6.114], ["Si", 0.0, 1.876, 6.178], ["Ni", 1.672, 0.187, 6.437], ["Si", 1.672, 7.07, 6.523], ["Ni", 1.672, 9.266, 7.075], ["Ni", 0.0, 3.705, 7.671], ["Si", 0.0, 5.914, 8.195], ["Ni", 0.0, 1.121, 8.313], ["Si", 1.672, 11.087, 8.585], ["Si", 0.0, 9.033, 8.644], ["Ni", 1.672, 7.34, 8.88], ["Si", 1.672, 2.561, 8.964], ["Ni", 1.672, 4.777, 9.431], ["Ni", 0.0, 10.857, 10.161], ["Si", 0.0, 1.424, 10.67], ["Ni", 0.0, 8.285, 10.748], ["Si", 0.0, 4.558, 10.926], ["Si", 1.672, 6.596, 11.042], ["Ni", 1.672, 2.878, 11.283], ["Si", 1.672, 9.681, 11.431], ["Ni", 1.672, 0.369, 12.0], ["Ni", 0.0, 6.189, 12.587], ["Si", 0.0, 3.861, 13.156], ["Ni", 0.0, 8.698, 13.304], ["Si", 0.0, 0.776, 13.545], ["Si", 1.672, 10.379, 13.661], ["Ni", 1.672, 2.465, 13.839], ["Si", 1.672, 7.244, 13.917], ["Ni", 1.672, 5.037, 14.426], ["Ni", 0.0, 10.597, 15.156], ["Si", 0.0, 8.382, 15.623], ["Ni", 0.0, 1.52, 15.707], ["Si", 1.672, 3.212, 15.943], ["Si", 0.0, 5.267, 16.002], ["Ni", 1.672, 6.941, 16.274], ["Si", 1.672, 0.094, 16.392], ["Ni", 1.672, 9.525, 16.916], ["Ni", 0.0, 3.445, 17.512], ["Si", 0.0, 1.249, 18.064], ["Ni", 0.0, 6.007, 18.15], ["Si", 1.672, 7.697, 18.409], ["Si", 0.0, 9.75, 18.473], ["Ni", 1.672, 11.445, 18.728], ["Si", 1.672, 4.568, 18.809], ["Ni", 1.672, 2.371, 19.34], ["Ni", 0.0, 7.932, 19.982], ["Si", 0.0, 5.732, 20.502], ["Ni", 0.0, 10.502, 20.605], ["Si", 1.672, 0.553, 20.863], ["Si", 0.0, 2.603, 20.914], ["Ni", 1.672, 4.29, 21.162], ["Si", 1.672, 9.062, 21.266]], "upper_crystal": {"fills_the_heights_above_A": 21.527, "vectors_A": [[-3.3447, 0.0, 0.0], [0.0, -11.6406, 0.0], [0.0, 4.4882, 2.4451]], "atoms_A": [["Ni", 3.345, 6.018, 18.16], ["Ni", 1.672, 9.525, 16.9], ["Ni", 1.672, 11.443, 18.72], ["Ni", 3.345, 7.936, 19.98], ["Si", 3.345, 8.399, 15.617], ["Si", 1.672, 7.706, 18.411], ["Si", 1.672, 9.062, 21.263], ["Si", 3.345, 9.755, 18.47]]}}, "run_times": ["r²SCAN relaxation between two leads, in our DFT code (106 atoms): 13 s on one H200.", "r²SCAN transmission in our DFT code (160 atoms): 183 s on one H200.", "PBEsol transmission in our DFT code (160 atoms): 169 s on one H200.", "LAK transmission in our DFT code (160 atoms): 233 s on one H200."]}